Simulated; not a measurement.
{"formula": "Rh2VIn", "space_group": "P4/mmm", "property": "Bader charges", "method": {"name": "r²SCAN, with Bader's analysis of the density", "program": "our DFT code", "known_error": "In our tests on over 100 crystals, our DFT code's and VASP's mean charges of an element differed by 0.01 e in the median, and by about 0.3 e at most, in perchlorates, where our DFT code's match a calculation with all the electrons."}, "notes": ["A Bader charge is not an oxidation state: in a salt it's usually smaller, and in an alloy it also counts how the atoms share the space.", "Our own script averages the atoms' charges, and gives any maximum of the density on a bond between two like atoms of a non-metal or metalloid to those atoms.", "Electrons between the atoms, as in an electride, count as an atom's unless the density has a maximum there.", "The remaining notes are on the crystal's structure and ground state.", "r²SCAN can give a metal moments that are too large, or that the real one lacks, and can choose the wrong order."], "caution": "The crystal's structure or ground state is in some doubt; see the notes after the results.", "structure": {"cell": {"a": 2.909, "c": 7.116}, "sites": [["Rh", "2g", 0, 0, 0.2244], ["V", "1c", 0.5, 0.5, 0], ["In", "1d", 0.5, 0.5, 0.5]], "relaxed_in": "r²SCAN", "starting_structure": "a calculated one from the Alexandria database"}, "values": {"mean_charges_e": {"Rh": -0.86, "V": 1.19, "In": 0.54}, "mean_basin_volumes_Å3": {"Rh": 17.6, "V": 9.5, "In": 15.4}}, "ground_state": {"method": "r²SCAN", "program": "our DFT code", "energy_above_hull_meV_per_atom": 20, "magnetic_order": "antiferromagnetic"}, "notes_on_the_results": {"notes": ["The remaining notes are on the crystal's structure and ground state.", "In its magnetic order, a distortion shifts atoms by up to 0.09 Å, which is averaged out in the structure that is given."]}, "run_times": {"this_property": ["Our DFT code, r²SCAN single point with Bader charges (16 atoms, 864 k-points, spin-polarised): 58 s on 16 vCPUs (AMD EPYC)."]}}